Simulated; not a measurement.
{"film": "amorphous In–Ga–Zn oxide (In:Ga:Zn = 1:1:2)", "defect": "an oxygen vacancy", "method": "Plane-wave PAW DFT in VASP 6.6.1, with the potentials In_d, Ga_d_GW, Zn, O and H, at 450 eV, in a periodic amorphous cell of about 72 metal atoms, made self-consistent at the one k-point (¼, ¼, ¼). Each run begins with a rough one in PBEsol, which in a charged cell gives a BRMIX warning, as it starts from neutral atoms. Every run is a single point at a structure that r²SCAN relaxed in our DFT code, in a cell that a learned potential had quenched. A defect's structure is a minimum from a search about one site. It needn't be the lowest there, nor its charge the stable one. The cell has one defect for about 100 O, and a uniform background cancels any charge. Its O are matched to the perfect film's by the least movement, which also names any vacant site, and a distance from the defect is from the nearest of that site and its H. r²SCAN and LAK are meta-GGAs, and HSE06 is a screened hybrid. A shift is a core electron's binding energy, as XPS sees it, less its element's mean in the perfect cell. An initial-state shift has no hole, and is that of the depth of r²SCAN's 1s level, for the metals too. A shift with the hole comes from the cost in total energy of taking an electron from one atom's O 1s, In 3d, Ga 2p or Zn 2p shell and out of the cell, while the valence electrons relax, without spin, and the atoms and the other core electrons are held. That cost less the 1s level's depth is set against its mean over eight O, or two atoms of that metal, drawn at random from the perfect cell, and the difference is added to the initial-state shift. A defect's cell is aligned with the perfect one on the levels of the half of the atoms that lie furthest from the defect. The atoms described are any hydroxyl's O, the nearest metal to any H on metal and, where electrons are trapped, the nearby metal or pair of metals whose spheres gain most s electrons in r²SCAN. Beside an H, those must also match the metals that hold the electrons in our DFT code. If that leaves no O or no metal, the most changed one is added, which is that within 4 Å whose 1s level the defect moves most, up or down. In, Ga and Zn count as bonded to O within 2.65, 2.35 and 2.5 Å, and to H within 2.45, 2.2 and 2.25, and H to O within 1.3.", "film's_making": "The film is modelled by 8 cubic, periodic and stoichiometric cells of 162 atoms, with no surface and no hydrogen of their own. A learned potential cooled each from a melt, at 30 K/ps from 1,900 to 700 K, at no pressure. Most compositions were cooled more slowly, but those like this one then tend to crystallise. r²SCAN relaxed the cells to zero pressure, though a cube keeps a shear stress of about 1 GPa, and aged them: it put a vacancy (neutral, and +2) or a proton at each O, or a hydride beside each metal atom, relaxed, undid that and relaxed again, and kept any form that was over 0.04 eV lower with no O–O or metal–metal bond. A wider search can still find lower ones. A sputtered or ALD film isn't made so, and its structure may differ.", "known_errors": "An initial-state shift can have the wrong sign beside a defect: in our first 450 or so defects, r²SCAN's hole added 0.4 to 1.0 eV at a hydroxyl, and took 0.3 to 1.0 eV from a metal with trapped electrons, 0.2 ± 0.1 from a hydride's metal and 0.1 ± 0.2 from an O beside a vacancy. Beside a charged defect that was alone, with no free carriers, the shifts would be roughly 0.2 eV higher for each positive charge and lower for each negative one, which can be 100% of them, and that isn't added. The few drawn atoms leave the zero of the shifts with a hole unsure by about 0.04 eV, or 8% of a shift of 0.5 eV. In five defects' cells, a cutoff of 600 eV or four k-points moved r²SCAN's shifts by at most 0.01 eV, or 2% of their mean size. Between gases, such shifts were within about 5% of those of PySCF with all electrons, though each metal had only two or three gases. No larger cell was tried, and no second code has repeated a film.", "lab_check": "Against hydroxyls' measured O 1s shifts in eight crystalline hydroxides and oxyhydroxides, r²SCAN's were 14% (0.16 eV) off on average, mostly too small, which passes our bar of 25%. LAK's and HSE06's were 12% off. In amorphous InGaZnO₄, ZnGa₂O₄ and ZnAl₂O₄, seven separations of O 1s from a metal's line, less the same in that metal's own oxide, were 92% (0.23 eV) off in r²SCAN, which misses that bar, though the sources themselves scatter by 0.1 to 0.3 eV. The shifts of metal–metal bonds in GaSe and InSe had the right sign and were 33% too small, but are too few for a test. No shift at a vacancy or a hydride was checked.", "series": "XPS shifts: oxygen vacancies in amorphous In–Ga–Zn oxide (In:Ga:Zn = 1:1:2)", "cell": {"name": "cell 8, site 133", "atoms_with_no_defect": "In18 Ga18 Zn36 O90", "side_Å": 12.73, "film's_density_g/cm³": 5.67}, "charge": "0", "metals_about_the_vacant_site_in_the_perfect_film": "In2Zn2", "atoms_within_4_Å_of_the_defect_or_described_below,_by_their_numbers_in_this_cell,_xyz_in_Å": "the vacant site: 0.00 0.00 0.00; Zn 65: -0.94 -1.29 -0.22; In 8: -1.18 1.37 -0.55; In 13: 0.82 -0.19 -2.29; O 102: 0.13 -2.17 1.24; Zn 47: 0.88 -0.66 2.32; O 88: 0.75 2.77 -0.09; O 117: -0.95 0.93 -2.68; O 74: -0.60 -2.05 -2.15; O 112: 0.95 1.38 2.60; O 80: 2.00 -1.94 -1.56; O 73: -1.53 2.52 1.35; Ga 24: 0.27 2.82 1.68; O 155: -2.80 -1.83 -0.48; O 78: 3.23 0.93 0.66; O 99: 2.01 1.57 -2.29; Zn 43: 1.60 -3.03 0.12; Zn 52: 2.60 2.28 -0.63; O 93: -3.32 1.14 -0.30; O 81: -0.33 -0.70 3.88", "about_this_form": ["In r²SCAN this form's highest filled level lies 0.3 to 0.7 eV under the conduction edge. "], "atoms": [{"line": "O 1s of atom 102", "is": "the most changed O within 4 Å", "neighbours_(and_how_many_O_each_metal_has)": "Ga at 1.94 Å (4 O), Zn at 2.00 Å (4 O), Zn at 2.02 Å (3 O), Zn at 2.04 Å (4 O)", "from_the_defect_Å": 2.5, "in_the_perfect_film": "Ga at 1.88 Å (4 O), Zn at 1.97 Å (4 O), Zn at 1.99 Å (4 O), Zn at 2.13 Å (5 O)", "moved_from_there_Å": 0.22, "initial-state_shift_in_r²SCAN_eV": 0.84, "of_which_the_change_from_the_perfect_film_eV": 0.39, "shift_with_the_hole_eV": {"r²SCAN": 0.74, "LAK": 0.72, "HSE06": 0.75}}, {"line": "In 3d of atom 8", "is": "a metal with a share of the trapped electrons", "neighbours": "O at 2.17, 2.19, 2.25, 2.43 and 2.57 Å; nearest metal Zn at 2.69 Å", "from_the_defect_Å": 1.89, "in_the_perfect_film": "O at 2.12, 2.13, 2.15, 2.17, 2.32 and 2.36 Å; nearest metal Ga at 3.00 Å", "moved_from_there_Å": 0.29, "s_electrons_gained_in_r²SCAN": 0.11, "initial-state_shift_in_r²SCAN_eV": 0.47, "of_which_the_change_from_the_perfect_film_eV": 0.3, "shift_with_the_hole_eV": {"r²SCAN": -0.07, "LAK": -0.08, "HSE06": -0.14}}, {"line": "Zn 2p of atom 65", "is": "a metal with a share of the trapped electrons", "neighbours": "O at 1.95, 2.02 and 2.10 Å; nearest metal In at 2.69 Å", "from_the_defect_Å": 1.61, "in_the_perfect_film": "O at 1.90, 1.97, 1.97 and 2.04 Å; nearest metal Zn at 2.96 Å", "moved_from_there_Å": 0.4, "s_electrons_gained_in_r²SCAN": 0.05, "initial-state_shift_in_r²SCAN_eV": 0.87, "of_which_the_change_from_the_perfect_film_eV": 0.74, "shift_with_the_hole_eV": {"r²SCAN": 0.08, "LAK": -0.01, "HSE06": 0.03}}], "other_atoms_within_4_Å": {"columns": "the atom (and its neighbours), its distance from the defect in Å, its initial-state shift in r²SCAN, and the change in that from the perfect film, in eV", "rows": ["In 13 (5 O, was 6 O) 2.44 0.32 0.22", "Zn 47 (4 O, was 5 O) 2.57 0.68 0.27", "O 88 (InGaZn2) 2.87 0.18 -0.05", "O 117 (In2Ga) 3.00 -0.37 -0.16", "O 74 (In2Zn2) 3.03 0.11 0.07", "O 112 (InGaZn2) 3.09 0.45 0.15", "O 80 (InGaZn2) 3.20 0.53 0.06", "O 73 (InGaZn2) 3.25 0.04 -0.14", "Ga 24 (4 O) 3.29 -0.11 -0.03", "O 155 (In2Zn2) 3.38 -0.12 -0.07", "O 78 (In2Zn) 3.42 -0.19 0.07", "O 99 (In2Zn) 3.43 -0.86 0.07", "Zn 43 (4 O) 3.43 -0.05 0.02", "Zn 52 (4 O) 3.51 -0.54 0.01", "O 93 (InZn3) 3.53 0.03 -0.13", "O 81 (Zn4) 3.96 0.30 0.03"]}, "initial-state_shifts_in_r²SCAN_of_the_cell's_89_O": {"mean_change_from_the_perfect_film_of_the_12_within_4_Å_eV": 0.02, "greatest_eV": {"here": 0.84, "at_the_same_sites_in_the_perfect_film": 0.78}, "number_over_+0.8_eV": {"here": 1, "at_the_same_sites_in_the_perfect_film": 0}}, "mean_seconds_for_one_hole_on_16_vCPUs,_with_the_last_two_starting_from_r²SCAN's_orbitals": {"the start in PBEsol": 223, "r²SCAN": 347, "LAK": 430, "HSE06": 2392}, "run_times": ["r²SCAN ground state, with core levels and field gradients, in VASP, 2 runs (161 to 162 atoms): 635 to 724 s each on 16 vCPUs (AMD EPYC).", "single points with a core hole in r²SCAN, then LAK, then HSE06, in VASP, 3 runs (161 atoms): 3,108 to 3,690 s each on 16 vCPUs (AMD EPYC, Intel Xeon).", "LAK ground state, with core levels and field gradients, in VASP (161 atoms): 743 s on 16 vCPUs (AMD EPYC).", "HSE06 ground state, with core levels and field gradients, in VASP (161 atoms): 2,970 s on 16 vCPUs (Intel Xeon)."]}